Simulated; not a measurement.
{"formula": "DyIrGe2", "space_group": "Immm", "property": "plasma frequency and Fermi velocity", "method": {"name": "r²SCAN", "program": "Our DFT code and BoltzTraP2 26.3.1", "known_error": "In our tests on 28 metals, its plasma frequencies missed the measured ones by 13% in the median and were mostly too high, most of all in the magnets Fe and FeSn, at 1.7 and 2.6 times the measured."}, "notes": ["BoltzTraP2 interpolated the bands from 2392 irreducible k-points. The sums over the Fermi surface are at 300 K, without spin–orbit coupling. The plasma frequency is Drude's, unscreened. All electrons are taken to have one mean free path λ, which isn't calculated. Correlations that make electrons heavier are left out.", "The remaining notes are on the crystal's structure and ground state.", "Dy is calculated as trivalent, with its 4f electrons held in the core, so their moment and levels are left out. Its PAW file is pslibrary's, regenerated with an added f projector that was set by agreement with VASP.", "The ground state's values with spin–orbit coupling are our DFT code's without it, plus the changes that VASP finds in r²SCAN, since our DFT code can't add it with our PAW files that hold 4f electrons in the core."], "structure": {"cell": {"a": 4.252, "b": 8.828, "c": 16.055}, "sites": [["Dy", "4g", 0, 0.2395, 0], ["Dy", "4i", 0, 0, 0.2057], ["Ir", "8l", 0, 0.2486, 0.3549], ["Ge", "4i", 0, 0, 0.4227], ["Ge", "4j", 0.5, 0, 0.0766], ["Ge", "8l", 0, 0.3461, 0.2013]], "relaxed_in": "r²SCAN", "starting_structure": "a calculated one from the Materials Project"}, "values": {"plasma_frequency_eV": 3.28, "rms_fermi_velocity_1e5_m_per_s": 5.32, "resistivity_times_mean_free_path_1e-16_ohm_m2": 25.9, "lowest_plasma_frequency_eV": 2.3, "highest_plasma_frequency_eV": 4.59, "resistivity_times_mean_free_path_along_best_axis_1e-16_ohm_m2": 13.4, "resistivity_times_mean_free_path_along_worst_axis_1e-16_ohm_m2": 52.7}, "ground_state": {"method": "r²SCAN", "program": "our DFT code", "energy_above_hull_meV_per_atom": 0, "magnetic_order_without_4f_moments": "none"}, "notes_on_the_results": {"notes": ["The plasma frequency is 4.59 eV along a, 2.45 along c and 2.30 along b, with a root mean square of 3.28. On their own k-mesh, these sums have 0.27 states per eV and atom at the Fermi level.", "The resistivity times λ is 13.4 × 10⁻¹⁶ Ω m² along a, 45.2 along c and 52.7 along b, with a harmonic mean of 25.9."]}, "run_times": {"this_property": ["Our DFT code, r²SCAN single point with band energies, 10 runs (16 atoms, 160 k-points): from 16 s (bands at 60 k-points) to 68 s (bands at 1,196 k-points) on 16 vCPUs (AMD EPYC), summing to 7.6 min.", "BoltzTraP2, band interpolation and Boltzmann transport, 5 runs (16 atoms, 7 bands): from 4 s (60 irreducible k-points) to 41 s (2,392 irreducible k-points) on 4 vCPUs (AMD EPYC), summing to 66 s.", "Together these used 2.1 vCPU-hours."]}}